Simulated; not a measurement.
{"formula": "CaPd5Sb3", "space_group": "Cmcm", "property": "Bader charges", "method": {"name": "r²SCAN, with Bader's analysis of the density", "program": "our DFT code", "known_error": "In our tests on over 100 crystals, our DFT code's and VASP's mean charges of an element differed by 0.01 e in the median, and by about 0.3 e at most, in perchlorates, where our DFT code's match a calculation with all the electrons."}, "notes": ["Sites are numbered by element in the order of the structure's list, and are given only where an element's atoms differ by 0.05 e or more.", "A Bader charge is not an oxidation state: in a salt it's usually smaller, and in an alloy it also counts how the atoms share the space.", "Our own script averages the atoms' charges, and gives any maximum of the density on a bond between two like atoms of a non-metal or metalloid to those atoms.", "Electrons between the atoms, as in an electride, count as an atom's unless the density has a maximum there.", "The values leave out spin–orbit coupling."], "structure": {"cell": {"a": 4.091, "b": 14.085, "c": 13.117}, "sites": [["Ca", "4c", 0, 0.1078, 0.25], ["Pd", "4a", 0, 0, 0], ["Pd", "8f", 0, 0.1953, 0.5609], ["Pd", "8f", 0, 0.4489, 0.1447], ["Sb", "4c", 0, 0.8694, 0.25], ["Sb", "8f", 0, 0.3795, 0.5492]], "relaxed_in": "r²SCAN", "starting_structure": "a calculated one from the Alexandria database"}, "values": {"mean_charges_e": {"Ca": 1.47, "Pd": -0.38, "Sb": 0.14}, "charges_of_unlike_sites_e": {"Pd1": -0.33, "Pd2": -0.32, "Pd3": -0.45, "Sb1": 0.23, "Sb2": 0.09}, "mean_basin_volumes_Å3": {"Ca": 16.2, "Pd": 19.4, "Sb": 25.2}}, "ground_state": {"method": "r²SCAN", "program": "our DFT code", "energy_above_hull_meV_per_atom": 58, "magnetic_order": "none"}, "run_times": {"this_property": ["Our DFT code, r²SCAN single point with Bader charges (18 atoms, 240 k-points): 31 s on 16 vCPUs (Intel Xeon)."]}}